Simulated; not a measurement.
{"formula": "BiOBr", "space_group": "P4/nmm", "property": "the optical frequencies, with the atoms that move in each", "method": {"name": "lattice dynamics at Γ, starting from the crystal as relaxed in rVV10", "program": "VASP 6.6.1", "run_in": "rVV10", "as_run": ["VASP calculated the vibrations at Γ from displacements in rVV10, for the relaxed crystal."], "in_general": "The harmonic frequencies at the zone centre of the primitive cell are calculated in the ground state's own method and magnetic order, for a metal or an insulator. They leave out the longitudinal shift, anharmonicity and the rest of the zone, so they can't show that a crystal is stable. Against 15 or more crystals' measurements, r²SCAN's and HSE06's highest frequency was typically 2 or 3% off, more if soft. Our DFT code gives the force constants, or VASP the forces on displaced atoms, from which our own scripts take them. The scripts impose the crystal's symmetry and the acoustic sum rule, and find the modes."}, "notes": ["VASP calculated the vibrations at Γ from displacements in rVV10, for the relaxed crystal."], "values": {"lowest_optical_vibration_at_Γ_in_cm⁻¹": 59, "highest_vibration_at_Γ_without_the_longitudinal_shift_in_cm⁻¹": 434}, "structure": {"origin_choice": 2, "cell": {"a": 3.988, "c": 8.237}, "sites": [["Bi", "2c", 0.25, 0.25, 0.1546], ["O", "2a", 0.75, 0.25, 0], ["Br", "2c", 0.25, 0.25, 0.653]], "relaxed_in": "rVV10", "starting_structure": "a measured one from the Crystallography Open Database"}, "notes_on_the_results": {"notes": ["Optical vibrations at Γ in cm⁻¹, each with the element that has the largest share of its kinetic energy: 59 (×2, 71% Br), 65 (×2, 100% Bi), 86 (×2, 100% Br), 99 (73% Br), 111 (80% Br), 155 (80% Bi), 257 (×2, 94% O), 357 (100% O), 410 (×2, 100% O), 434 (95% O). In a polar crystal these are the transverse frequencies.", "Each element's frequency in cm⁻¹, if one of its atoms moved in every primitive cell, all in step, with the other atoms held, as a root mean square over sites and directions: Bi 89, O 357 and Br 88. That leaves out the forces between an atom and its own copies, the nearest 4.0 Å away, so an atom that moved alone could be far faster. The root mean square of all the frequencies at Γ, with the three acoustic ones as zero, is 219 cm⁻¹."]}, "run_times": {"this_calculation": ["VASP, rVV10 forces in one displaced cell for Γ phonons, 8 runs (6 atoms, 128 k-points): 38 to 71 s each on 16 vCPUs, summing to 7.2 min."]}}